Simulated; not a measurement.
{"formula": "Ca6N3H2I", "space_group": "P-3m1", "property": "relaxed structure and formation energy", "method": {"name": "r²SCAN", "program": "dft", "known_error": "On compounds other than oxides and halides in our tests, it missed measured formation enthalpies by 0.06 eV per atom and volumes by 1.6% on average. Its competing phases and elements may have used any of our builds. Put on one zero, their energies agreed within 0.13 meV per atom in nine of ten, but about one magnetic run in fifty ended in another state."}, "notes": ["A learned potential took the relaxation's first steps, and DFT finished it. No distortion of lower symmetry was looked for, except any that an order of spins or orbitals brings, so the crystal may be unstable against one.", "The values with spin–orbit coupling rest on a further run, with no atom moved. All the others leave it out.", "The hull is built from a list of measured and predicted phases of these elements, in the same method. Most of those were relaxed by a learned potential and then loosely by DFT, which in a few left the potential's cell as it was.", "A label such as Ca1 counts that element's sites, in the structure's order.", "The formation energy is relative to fcc Ca, N₂ molecules, H₂ molecules and solid I₂.", "Our list of phases has no other structure of this formula, so none was compared.", "The gap in r²SCAN is typically 20 to 30% too narrow, by our tests.", "With spin–orbit coupling a gap in r²SCAN is usually too narrow, so it needn't be nearer the real one than the gap without."], "values": {"formation_energy_eV_per_atom": -1.073, "energy_above_hull_meV_per_atom": 20, "cohesive_energy_eV_per_atom": 3.81, "band_gap_eV": 2.33, "gap_is_direct": false, "least_direct_gap_eV": 2.52, "density_g_per_cm3": 3.13, "volume_Å3_per_atom": 18.2, "magnetic_order": "none", "formation_energy_with_spin_orbit_eV_per_atom": -1.07, "band_gap_with_spin_orbit_eV": 2.04, "least_direct_gap_with_spin_orbit_eV": 2.51, "dimensions_of_bonding": 3, "is_polar": false, "nearest_neighbours_Å": {"Ca–N": 2.44, "Ca–H": 2.68, "Ca–I": 3.25}, "neighbours": {"Ca1 and Ca2": "3 N at 2.44 Å and 3 H at 2.68 Å [CaN₃H₃ octahedron, uneven bonds, angles 86 to 97°]", "Ca3": "3 N at 2.44 Å, 3 Ca at 3.23 Å and 3 I at 3.25 Å [CaN₃I₃ octahedron, angles 68 to 97°]", "N1 and N2": "6 Ca at 2.44 Å", "H": "6 Ca at 2.68 Å", "I": "6 Ca at 3.25 Å"}, "shortest_distances_of_other_pairs_Å": {"Ca–Ca": 3.22}, "lowest_mixture_of_other_formulas": [{"formula": "Ca2NH", "space_group": "R-3m", "share_of_atoms": 0.667, "formation_energy_eV_per_atom": -0.949, "structure_is_by_analogy": true}, {"formula": "Ca2NI", "space_group": "P6_3/mmc", "share_of_atoms": 0.333, "formation_energy_eV_per_atom": -1.38, "structure_is_from": "the Materials Project"}], "energy_above_that_mixture_meV_per_atom": 20}, "structure": {"cell": {"a": 3.656, "c": 18.872}, "sites": [["Ca", "2c", 0, 0, 0.2394], ["Ca", "2d", "1/3", "2/3", 0.0646], ["Ca", "2d", "1/3", "2/3", 0.6313], ["N", "1a", 0, 0, 0], ["N", "2d", "1/3", "2/3", 0.3041], ["H", "2d", "1/3", "2/3", 0.8479], ["I", "1b", 0, 0, 0.5]], "relaxed_in": "r²SCAN", "before_relaxation": {"source": "a calculated one, made by putting other elements into a structure from the Materials Project or the Crystallography Open Database and relaxing it with the learned potential PET-OMat", "space_group": "P-3m1", "cell": {"a": 3.671, "c": 19.053}, "sites": [["Ca", "2c", 0, 0, 0.24], ["Ca", "2d", "1/3", "2/3", 0.0645], ["Ca", "2d", "1/3", "2/3", 0.6311], ["N", "1a", 0, 0, 0], ["N", "2d", "1/3", "2/3", 0.3046], ["H", "2d", "1/3", "2/3", 0.8476], ["I", "1b", 0, 0, 0.5]]}}, "notes_on_the_results": {"notes": ["Through their 3 N and 3 H, Ca1 and Ca2 each share edges with 12 Ca, and corners with 6 Ca (Ca–N/H–Ca 180°). Through its 3 N and 3 I, Ca3 shares edges with 12 Ca, and corners with 6 Ca (Ca–N/I–Ca 180°).", "The Ca₂NH in the mixture lies 4 meV per atom below a measured form, which is in space group Fd-3m (COD 4030718).", "No moments survive from a start with parallel spins.", "The band gap is indirect, from Γ to M. The least direct gap lies at M."]}, "run_times": {"relaxation_and_ground_state": ["r²SCAN single point, 2 runs (12 atoms): 8 s (36 k-points) and 24 s (98 k-points, spin-polarised) on 4 vCPUs (Intel Xeon).", "r²SCAN relaxation (12 atoms, 98 k-points, 5 steps): 14 s on 4 vCPUs (Intel Xeon).", "r²SCAN relaxation (12 atoms, 200 k-points, 2 steps): 5 s on 16 vCPUs (Intel Xeon).", "r²SCAN single point with band energies, 2 runs (12 atoms, 98 k-points): 8 s (bands at 8 k-points) and 14 s (bands at 38 k-points) on 4 vCPUs (Intel Xeon).", "r²SCAN+SOC single point with band energies, 2 runs (12 atoms, 36 k-points): 4 s (bands at 9 k-points) and 10 s (with a search for the band edges over many further k-points) on 16 vCPUs (Intel Xeon).", "Together these used 9.6 vCPU-minutes."]}}